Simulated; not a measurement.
{"formula": "RbAg2MoBr8", "space_group": "P-1", "property": "plasma frequency and Fermi velocity", "method": {"name": "r²SCAN+U+rVV10 (U = 2.7 eV on Mo)", "program": "The DFT code and BoltzTraP2 26.3.1", "known_error": "In our tests on 28 metals, its plasma frequencies missed the measured ones by 13% in the median and were mostly too high, most of all in the magnets Fe and FeSn, at 1.7 and 2.6 times the measured."}, "notes": ["BoltzTraP2 interpolated the bands from 882 irreducible k-points. The sums over the Fermi surface are at 300 K, without spin–orbit coupling. The plasma frequency is Drude's, unscreened. All electrons are taken to have one mean free path λ, which isn't calculated. Correlations that make electrons heavier are left out.", "These figures depend on the U, and this method can leave a real Mott insulator metallic.", "These are the figures of the magnetic order that is given, and can change much with that order.", "The remaining notes are on the crystal's structure and ground state.", "r²SCAN+U+rVV10 can choose the wrong magnetic order, or give one to a crystal that really has none."], "caution": "The crystal's structure or ground state is in some doubt; see the notes after the results.", "values": {"plasma_frequency_eV": 1.17, "rms_fermi_velocity_1e5_m_per_s": 1.8, "resistivity_times_mean_free_path_1e-16_ohm_m2": 71.2, "lowest_plasma_frequency_eV": 0.61, "highest_plasma_frequency_eV": 1.73, "resistivity_times_mean_free_path_along_best_axis_1e-16_ohm_m2": 35.7, "resistivity_times_mean_free_path_along_worst_axis_1e-16_ohm_m2": 209, "spin_polarisation_of_current_percent": 8}, "structure": {"cell": {"a": 6.817, "b": 6.326, "c": 8.276, "alpha": 78.01, "beta": 84.77, "gamma": 84.9}, "sites": [["Rb", "1a", 0, 0, 0], ["Ag", "2i", 0.4548, 0.5072, 0.7562], ["Mo", "1g", 0, 0.5, 0.5], ["Br", "2i", 0.0373, 0.567, 0.793], ["Br", "2i", 0.1687, 0.845, 0.3763], ["Br", "2i", 0.3432, 0.2785, 0.5239], ["Br", "2i", 0.4976, 0.2181, 0.047]], "relaxed_in": "r²SCAN+U+rVV10 (U = 2.7 eV on Mo)", "starting_structure": "a calculated one from the Alexandria database"}, "ground_state": {"method": "r²SCAN+U+rVV10", "program": "dft", "energy_above_hull_meV_per_atom": 71, "magnetic_order": "ferromagnetic", "kind_of_order_is_decided_in_this_method": false}, "notes_on_the_results": {"notes": ["The plasma frequency is 1.73 eV at 22° from [011], 0.86 at 12° from [01−1] and 0.61 at 10° from the normal to the bc plane, with a root mean square of 1.17.", "The resistivity times λ is 35.7 × 10⁻¹⁶ Ω m² at 17° from [011], 108 at 11° from [01−1] and 209 at 11° from the normal to the bc plane, with a harmonic mean of 71.2.", "The mean plasma frequency is 0.86 eV for the majority spin and 0.79 eV for the minority spin, which add in squares. In these sums the two spins have 0.32 and 0.15 states per eV and atom, with root-mean-square velocities of 1.60 and 2.15 × 10⁵ m/s. With one relaxation time, the current's spin polarisation is 8%, in favour of the majority spin.", "The remaining notes are on the crystal's structure and ground state.", "The crystal's relaxation moved far from the starting structure.", "Started from a learned potential's guess instead, DFT relaxes the crystal into another form, with space group P-1 and 30.44 Å³ per atom, which is 13 meV per atom lower, and which the energy above the hull doesn't count.", "The magnetic order is undecided, since the lowest states are too close to rank with confidence.", "The crystal comes out as a metal with its U, which suits insulators: a U favours moments, and an order of charges or orbitals that would open a gap can be missed."]}, "run_times": {"this_property": ["r²SCAN+U+rVV10 single point with band energies, 6 runs (12 atoms, 320 k-points, spin-polarised): from 31 s (bands at 122 k-points) to 2.1 min (bands at 320 k-points) on 16 vCPUs, summing to 9.3 min.", "BoltzTraP2, band interpolation and Boltzmann transport, 3 runs (12 atoms, 7 bands): from 2 s (122 irreducible k-points) to 4 s (882 irreducible k-points) on 4 vCPUs (AMD EPYC), summing to 8 s.", "Together these used 2.5 vCPU-hours."]}}